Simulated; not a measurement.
{"formula": "Y2Au2Zn", "space_group": "P4/mbm", "property": "optical response and colour of a metal", "method": {"name": "r²SCAN", "program": "dft", "known_error": "In our tests on 21 metals, its reflectance near 633 nm missed the measured one by 4 percentage points in the median, but by 19 to 28 in copper, TiN and AuAl₂, and in an earlier test by 38 in VN."}, "notes": ["The spectrum is that of independent particles, without local fields or spin–orbit coupling. The free electrons' damping isn't calculated, but taken as 0.1 eV. The transitions between bands are smeared by 0.1 eV, and their lifetimes, which would smooth peaks and dips, are left out.", "A reflectance is a flat surface's at normal incidence, and the colour is that of its mirror reflection in daylight. They and ε are means over polarisations. The film is free-standing and has that mean ε, and the sunlight is AM1.5G. The sphere is far smaller than the wavelength, and a value for a range is a mean over photon energy. The dip is the lowest clear local minimum from 390 to 750 nm, and its place is only rough.", "r²SCAN puts the filled d bands of Au too high, so any transitions from them begin too low, in a true metal by some tenths of an eV.", "The lowest plasmon is taken as the first energy at which ε₁ rises through zero with an ε₂ under 2, or under 5 if that zero is sharp. The strongest peak of energy loss can lie far higher. Over 8 eV ε₁ often grazes zero, so the plasmon can be many eV wide, and another zero could have counted. Its energy hasn't been tested against measurement."], "values": {"unscreened_plasma_energy_of_free_electrons_eV": 4.57, "least_unscreened_plasma_energy_over_polarisations_eV": 4.11, "polarisation_of_plasmon_and_onset": "along c", "lowest_plasmon_eV": 11.06, "interband_onset_eV": null, "reflectance_percent": {"450 nm": 42, "550 nm": 50, "633 nm": 63, "650 nm": 65}, "permittivity_at_633_nm": {"ε1": -7.7, "ε2": 10}, "dip_in_reflectance": {"wavelength_nm": 440, "reflectance_percent": 41}, "interband_ε2": {"0.5 eV": 67, "0.75 eV": 39, "1 eV": 32, "1.25 eV": 26, "1.5 eV": 20, "2 eV": 9.7, "3 eV": 10, "5 eV": 6.0}, "plasmonic_quality_−ε1/ε2_at_633_nm": 0.75, "colour_CIELAB": {"L*": 77, "a*": 7, "b*": 10, "C*": 13}, "sunlight_absorbed_by_an_opaque_piece_percent": 37, "daylight_through_a_10_nm_film_percent": 41, "width_of_hyperbolic_range_eV": 0.0, "absorption_of_a_small_sphere_in_water_um2_per_um3": {"400 to 700 nm": 25, "700 to 1350 nm": 5.0}, "mean_interband_ε2_from_800_to_2500_nm": 34}, "structure": {"cell": {"a": 7.705, "c": 3.802}, "sites": [["Y", "4g", 0.1714, 0.6714, 0], ["Au", "4h", 0.3685, 0.8685, 0.5], ["Zn", "2b", 0, 0, 0.5]], "relaxed_in": "r²SCAN", "starting_structure": "a calculated one from the Alexandria database"}, "ground_state": {"method": "r²SCAN", "program": "dft", "energy_above_hull_meV_per_atom": 97, "magnetic_order": "none"}, "notes_on_the_results": {"notes": ["The free electrons' plasma energy is 4.57 eV (4.1 across c and 5.4 along c). The plasmon is given for light polarised along c, where the crystal conducts best. That polarisation's ε₁ first rises through zero at 2.84 eV, but with an ε₂ of 6.8 that is too damped to count as a plasmon. The lowest zero that is sharp, or has little loss, is the plasmon at 11.06 eV.", "For light polarised along c, the ε₂ of the transitions between bands is already over 1 at 0.3 eV, the lowest energy that is looked at, so no onset is given. A clear window, in which it stays under 1 just above the plasmon, is looked for only where the plasmon lies under 5 eV.", "At 633 nm, by axis, ε is −6.2 + 12i across c and −10 + 7.2i along c. Depending on the polarisation, it reflects 58% across c and 73% along c, a contrast of 15 points.", "The absorption of a small sphere of it in water has no strong, clear peak between 0.5 and 5 eV, but rises to 75 μm² per μm³ by 5 eV. The sphere's plasmon needs ε₁ near −3.5 and a small ε₂.", "From 6.31 eV to 6.79 eV, ε₁ is negative for one polarisation and positive for another, and that is the widest of several such stretches. But to count as hyperbolic it has to be larger in size than ε₂ in both, and no such range is 0.05 eV wide. Within that stretch it comes nearest at 6.56 eV, where ε is −0.77 + 3.3i across c and 0.87 + 3.8i along c."]}, "run_times": {"this_property": ["r²SCAN single point with independent-particle optics (10 atoms, 252 k-points, 63-point k-mesh for the optics, 160 bands, k·p interpolation between the k-points): 80 s on 4 vCPUs (AMD EPYC)."]}}